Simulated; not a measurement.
{"formula": "Tl2PbSiTe4", "space_group": "I-42m", "property": "relaxed structure and formation energy", "method": {"name": "r²SCAN+rVV10", "program": "dft"}, "notes": ["A learned potential took the relaxation's first steps, and DFT finished it. No distortion of lower symmetry was looked for, except any that an order of spins or orbitals brings, so the crystal may be unstable against one.", "The values with spin–orbit coupling rest on a further run, with no atom moved. All the others leave it out. In our tests on four compounds of Pb, formation energies lay 0.12 eV per atom below measured enthalpies on average without the coupling, and 0.03 below with it.", "The hull is built from a list of measured and predicted phases of these elements, in the same method. Most of those were relaxed by a learned potential and then loosely by DFT, which in a few left the potential's cell as it was.", "Without spin–orbit coupling, which lowers free atoms of Tl, Pb, Bi and Po, the cohesive energy is too high.", "Our list of phases has no other structure of this formula, so none was compared.", "Its two gaps alone don't show whether spin–orbit coupling has inverted the bands.", "Without spin–orbit coupling, the gap in r²SCAN+rVV10 of a compound of Pb, Bi or Po can be far wider than the real one, as it is in PbTe and Bi₂Te₃.", "With spin–orbit coupling a gap in r²SCAN+rVV10 is usually too narrow, unless the bands are inverted, so it needn't be nearer the real one than the gap without."], "values": {"formation_energy_eV_per_atom": -0.297, "energy_above_hull_meV_per_atom": 23, "cohesive_energy_eV_per_atom": 3.13, "band_gap_eV": 0.83, "gap_is_direct": false, "least_direct_gap_eV": 0.99, "density_g_per_cm3": 7.24, "volume_Å3_per_atom": 33.08, "magnetic_order": "none", "formation_energy_with_spin_orbit_eV_per_atom": -0.244, "band_gap_with_spin_orbit_eV": 0.36, "least_direct_gap_with_spin_orbit_eV": 0.51, "dimensions_of_bonding": 3, "is_polar": false, "nearest_neighbours_Å": {"Si–Te": 2.55, "Pb–Te": 3.13, "Tl–Te": 3.41}, "neighbours": {"Tl": "8 Te (4 at 3.41 and 4 at 3.86 Å) and 2 Tl at 3.81 Å", "Pb": "4 Te at 3.13 Å [PbTe₄, with angles of 83 and 124°]", "Si": "4 Te at 2.55 Å [SiTe₄ tetrahedron]", "Te": "1 Si at 2.55 Å, 1 Pb at 3.13 Å and 4 Tl (2 at 3.41 and 2 at 3.86 Å)"}, "shortest_distances_of_other_pairs_Å": {"Pb–Si": 3.81}, "lowest_mixture_of_other_formulas": [{"formula": "Tl2SiTe3", "space_group": "Pnma", "share_of_atoms": 0.75, "formation_energy_eV_per_atom": -0.264, "structure_is_by_analogy": true}, {"formula": "PbTe", "space_group": "Fm-3m", "share_of_atoms": 0.25, "formation_energy_eV_per_atom": -0.489, "structure_is_from": "the Materials Project"}], "energy_above_that_mixture_meV_per_atom": 23}, "structure": {"cell": {"a": 8.335, "c": 7.618}, "sites": [["Tl", "4c", 0, 0.5, 0], ["Pb", "2a", 0, 0, 0], ["Si", "2b", 0, 0, 0.5], ["Te", "8i", 0.1762, 0.1762, 0.3067]], "relaxed_in": "r²SCAN+rVV10", "before_relaxation": {"source": "a calculated one, made by putting other elements into a structure from the Materials Project or the Crystallography Open Database and relaxing it with the learned potential PET-OMat", "space_group": "I-42m", "cell": {"a": 8.554, "c": 7.702}, "sites": [["Tl", "4c", 0, 0.5, 0], ["Pb", "2a", 0, 0, 0], ["Si", "2b", 0, 0, 0.5], ["Te", "8i", 0.1733, 0.1733, 0.3083]]}}, "notes_on_the_results": {"notes": ["Through its 8 Te, Tl shares faces with 2 Tl, edges with 4 Tl, 2 Pb and 2 Si, and corners with 8 Tl, 4 Pb and 4 Si. Through its 4 Te, Pb shares edges with 4 Tl and 2 Si, and corners with 8 Tl. Through its 4 Te, Si shares edges with 4 Tl and 2 Pb, and corners with 8 Tl.", "The formation energy is relative to hcp Tl, fcc Pb, diamond Si and trigonal Te.", "No moments survive from a start with parallel spins.", "The band gap is indirect, from a point near k = (0, 0, 0.18) to a point near k = (0, 0, 0.75). The least direct gap lies at a point near k = (0, 0, 0.79). Here k is in the reciprocal axes of the conventional cell."], "on_the_method": {"known_error": "On compounds with a large volume per atom in our tests, it missed measured formation enthalpies by 0.06 eV per atom and volumes by 1.7% on average. Its competing phases and elements may have used any of our builds. Put on one zero, their energies agreed within 0.13 meV per atom in nine of ten, but about one magnetic run in fifty ended in another state."}}, "run_times": {"relaxation_and_ground_state": ["r²SCAN+rVV10 single point, 2 runs (8 atoms): 7 s (32 k-points, spin-polarised) and 9 s (45 k-points) on 4 vCPUs.", "r²SCAN+rVV10 relaxation, 2 runs (8 atoms): 17 s (32 k-points, 7 steps) and 43 s (192 k-points, 5 steps) on 4 vCPUs (Intel Xeon).", "r²SCAN+rVV10 single point with band energies (8 atoms, 5×5×5 k-mesh, bands at 60 k-points): 20 s on 4 vCPUs (AMD EPYC 9R14).", "r²SCAN+rVV10 single point with band energies (8 atoms, 5×5×5 k-mesh, bands at 22 k-points): 11 s on 16 vCPUs (AMD EPYC).", "r²SCAN+rVV10+SOC single point with band energies, 2 runs (8 atoms, 45 k-points): 20 s (bands at 11 k-points) and 2.7 min (with a search for the band edges over many further k-points) on 4 vCPUs (Intel Xeon).", "Together these used 22 vCPU-minutes."]}}